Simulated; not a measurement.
{"step": "SiF* + H* → HF* + Si*", "face": "CoSi₂(110)", "about": "Part of a network of reactions for the thermal atomic layer deposition of CoSi2 on itself. The slab was cut from the crystal at rev-vdW-DF2's lattice (a = 5.349 Å), and is 7.6 Å thick, with its lowest 60% of atoms held and Co and Si outermost. In rev-vdW-DF2 its surface energy is 16% above that of the lowest face that was tried, (111), at chemical potentials midway between those of the film's equilibria with its two neighbouring solids. In rev-vdW-DF2's tests of this slab with Cl, CO and an adatom, a finer k-mesh than the energies' moved an energy of adsorption by up to 0.03 eV (1.8%), a wider cell (where the site was the same) by 0.02 eV (1.3%), and more held layers by 0.03 eV (1.8%), where the percentages are of those energies' mean size.", "method": "Plane-wave PAW DFT in our DFT code. rev-vdW-DF2 made the structures and vibrations, from starts that learned potentials proposed, and r²SCAN+rVV10, optB88-vdW and RPBE are single points on those structures. optB88-vdW is close kin to rev-vdW-DF2, so their agreement shows little, and RPBE has no dispersion, so it binds large fragments too weakly. A star marks what is adsorbed. Each fragment is alone in its cell on a clean face, where a film that grows is crowded and rough. Energies are electronic, with no zero-point energy unless they say so. The slab is Co30Si60, with its lowest 54 atoms held, in a cell of 1.21 nm² by 25 Å, with a dipole correction. Its k-mesh is 2×2 shifted for structures and 3×3 shifted for energies, which are extrapolated from a Gaussian smearing of 0.2 eV. Each energy had a search for lower electronic states. rev-vdW-DF2's also tested for a magnet, and the other methods have spin only where it found one. Wavenumbers are with the slab held still, so by the reduced mass the stretch of a bond to one of its atoms is too low, by up to about half where that atom is much the lighter. Reactants and products are each at their lowest found, and apart, from runs that aren't among those timed here. Atoms count as bonded within 1.22 times the sum of their covalent radii plus 0.1 Å, and hollows of different stacking aren't told apart.", "search": "The learned potential PET-MAD began 18 scans and 40 guesses with the bonds half made, and refined the lowest, which it also tried at 24 other places. Another learned potential climbed from 32 copies of the lowest tops. DFT tried 4 of the lowest paths, and a lower one may exist. Moves between sites and conformers are taken to be faster than the step. One calculator jumped between all these structures, which is the likely cause of any warning on its trajectory's energy.", "known_errors": ["Against 15 barriers of small molecules on Ru, Rh, Ir and NiAl, derived from measurements (three are those of functionals that match molecular beams, one of them RPBE), the mean absolute error was 0.41 eV (46% of the mean size) in rev-vdW-DF2, 0.50 (55%) in r²SCAN+rVV10, 0.35 (39%) in optB88-vdW and 0.16 (18%) in RPBE. On average rev-vdW-DF2 put the 7 from the gas 0.56 eV (77%) too low, the 5 splittings on the surface 0.29 eV (31%) too low and the 3 recombinations 0.28 eV (22%) too high. In rev-vdW-DF2, 29 differences between them of over 0.2 eV (0.87 on average) were 58% off, and 86% had the right sign. So rev-vdW-DF2 missed our pass mark (0.2 eV and 25%, with differences under 50% off and 85% right in sign). RPBE met it. Trends between faces are barely tested. No measured case had a halogen, a precursor or a large ligand, or was on Mo or a silicide.", "A random 162 steps were searched again on PET-MAD alone, about three times as hard and from another seed. In rev-vdW-DF2 its top was over 0.1 eV lower (about 14% of a typical barrier) in 24, and that much higher in 11. Only 10 of the lower ones were converged saddles that lead to the products, and those were at most 0.5 eV lower.", "As a test of the program alone, VASP made r²SCAN+rVV10 single points on the same structures for 1099 steps of smaller fragments without spin. Its barriers differed from our DFT code's by a mean 0.004 eV (0.6% of their mean size), and by at most 0.03."], "outcome": "The top is a saddle that was converged on DFT's forces, with a negative curvature along its mode. DFT relaxations from its two sides gave the structures before and after it. Those could stop at 0.05 eV/Å, so either may be a shelf and no true minimum.", "top_above_the_reactants_eV": {"rev-vdW-DF2": 2.3, "r²SCAN+rVV10": 2.59, "optB88-vdW": 2.39, "RPBE": 2.31, "range": "0.29 eV, 12% of their mean size (0.29 eV without RPBE)"}, "reaction_energy_eV": {"rev-vdW-DF2": 1.81, "r²SCAN+rVV10": 2.13, "optB88-vdW": 1.71, "RPBE": 1.68, "range": "0.45 eV, 25% of their mean size (0.42 eV without RPBE)", "signs": "agree"}, "rates": {"about": "By transition-state theory, at kT/h over the highest in free energy of the top and the two sides, with no tunnelling, diffusion or count of equivalent paths. Where two fragments meet, a constant is per site, and is to be multiplied by both coverages. The adsorbate's atoms vibrate harmonically on a rigid slab, with imaginary modes and those under 50 cm⁻¹ raised to that, which understates the entropy of what is loosely bound.", "°C": [200, 300, 400], "forward": {"rev-vdW-DF2_zero_point_change_to_the_top_eV": -0.09, "rev-vdW-DF2_prefactor_over_the_top_at_300_°C_per_s": "1.2e+13", "log10_rate_constant_per_s": {"rev-vdW-DF2": [-10.5, -6.3, -3.4], "r²SCAN+rVV10": [-13.6, -8.9, -5.6], "optB88-vdW": [-11.5, -7.2, -4.1], "RPBE": [-10.6, -6.4, -3.5], "range": [3.1, 2.6, 2.2], "range_without_RPBE": [3.1, 2.6, 2.2]}}, "backward": {"rev-vdW-DF2_zero_point_change_to_the_top_eV": -0.11, "rev-vdW-DF2_prefactor_over_the_top_at_300_°C_per_s": "2.8e+11", "log10_rate_constant_per_s": {"rev-vdW-DF2": [7.5, 8.2, 8.7], "r²SCAN+rVV10": [7.7, 8.4, 8.8], "optB88-vdW": [5.4, 6.4, 7.2], "RPBE": [6.0, 6.9, 7.6], "range": [2.3, 2.0, 1.6], "range_without_RPBE": [2.3, 2.0, 1.6]}}}, "in_rev-vdW-DF2": {"apart": {"SiF*": "Si to 2 Co and 4 Si", "H*": "H to 1 Co and 1 Si", "HF*": "no bond to the slab", "Si*": "Si to 2 Co and 2 Si"}, "along_the_path": {"before": {"eV_against_the_top_on_the_structures_mesh": -2.18, "parting_F1–Si2_Å": 1.62, "forming_F1–H3_Å": 4.03, "bonded": "Si to 2 Co and 4 Si; H to 1 Co and 1 Si"}, "top": {"eV_against_the_top_on_the_structures_mesh": 0.0, "parting_F1–Si2_Å": 1.95, "forming_F1–H3_Å": 1.13, "bonded": "Si to 2 Co and 4 Si"}, "after": {"eV_against_the_top_on_the_structures_mesh": -0.36, "parting_F1–Si2_Å": 4.05, "forming_F1–H3_Å": 0.95, "bonded": "Si to 2 Co and 4 Si"}}, "at_the_top": {"bonds_to_the_slab_Å": {"Si2–Co(s)": [2.41, 2.41], "Si2–Si(s)": [2.55, 2.56, 2.56, 2.56]}, "own_bonds_Å": {"F1–Si2": 1.95, "F1–H3": 1.13}, "bader_charge_e": 0.23, "bader_charges_e": {"F1": -0.75, "Si2": 0.55, "H3": 0.43}, "work_function_eV": {"clean": 5.09, "with_it": 4.95}, "d_band_centre_of_the_bonded_atoms_when_clean_eV": -1.17, "largest_move_of_a_slab_atom_Å": 0.43, "wavenumbers_cm-1": "916i 94 127 198 210 264 531 546 1265", "structure_Å": "F1 0.00 0.00 2.66; Si2 0.76 0.27 0.88; H3 -0.87 -0.31 2.00; Co(s) 2.90 1.02 0.07; Co(s) -1.39 -0.48 0.10; Si(s) -1.08 1.82 0.01; Si(s) 0.28 -2.09 0.00; Si(s) 1.23 2.65 0.06; Si(s) 2.59 -1.30 0.07"}}, "run_times": ["a search for a fragment's poses with the learned potential PET-MAD (92 atoms): 371 s on 16 vCPUs (Intel Xeon).", "a search for a step's saddles with the learned potential PET-MAD (93 atoms): 2,878 s on 16 vCPUs (AMD EPYC).", "rev-vdW-DF2 search for a saddle and its ends in our DFT code, with the learned potential PET-MAD choosing the steps, 2 runs (93 atoms): 747 to 754 s each on 16 vCPUs (AMD EPYC, Intel Xeon).", "rev-vdW-DF2 relaxation of a slab in our DFT code (90 atoms): 25 s on 16 vCPUs (AMD EPYC).", "rev-vdW-DF2 single point on a slab in our DFT code, with a search for lower electronic states, 3 runs (90 to 93 atoms): 59 to 470 s each on 16 vCPUs (AMD EPYC, Intel Xeon).", "r²SCAN+rVV10 single point on a slab in our DFT code, with a search for lower electronic states, 2 runs (90 to 93 atoms): 132 to 209 s each on 16 vCPUs (AMD EPYC, Intel Xeon).", "optB88-vdW single point on a slab in our DFT code, with a search for lower electronic states, 2 runs (90 to 93 atoms): 56 to 154 s each on 16 vCPUs (Intel Xeon).", "RPBE single point on a slab in our DFT code, with a search for lower electronic states, 2 runs (90 to 93 atoms): 38 to 44 s each on 16 vCPUs (AMD EPYC).", "searches for saddles and their ends with a learned potential, and not DFT (93 atoms): 20 s on one shared H100.", "rev-vdW-DF2 force constants of an adsorbate by finite differences in our DFT code (93 atoms): 400 s on 16 vCPUs (Intel Xeon)."]}